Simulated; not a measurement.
{"formula": "Cs3ReF8", "space_group": "P6_3mc", "property": "electric field gradients and quadrupole couplings", "method": {"name": "r²SCAN", "program": "dft", "known_error": "In our tests on 74 crystals, none a known magnet or with a U, 83 quadrupole couplings lay typically 10% from the measured ones, but small ones can be far off, and in four salts with nearly degenerate d orbitals Fe's Mössbauer splittings were mostly 1.6 to 3 times too large."}, "notes": ["The gradients are for atoms at rest. Vzz is the tensor's principal value of largest size. A coupling is the size of eQVzz/h, for the isotope's tabulated quadrupole moment Q (Stone, IAEA, INDC(NDS)-0833, 2021). A site's number counts its element's sites in the structure's order. The gradients are calculated with harder PAW data than usual, which can change the gradients at elements other than Re by about a tenth.", "Spin–orbit coupling is left out, which can move the gradients at and beside Re. In our tests it moved some heavy elements' by next to nothing, and Bi's in Bi₂Se₃ by over half.", "The gradients are those of the magnetic state, whose order, uneven filling of the orbitals or slight distortion can give a site a gradient or an asymmetry that the structure's symmetry forbids. Where it makes a site's atoms differ, the largest is given. An NQR line leaves out the hyperfine field of that order, which would split it.", "The remaining notes are on the crystal's structure and ground state.", "With spin–orbit coupling a gap in r²SCAN is usually too narrow, so it needn't be nearer the real one than the gap without.", "The magnetic orders were compared without spin–orbit coupling, which is strong on Re, and can change which is lowest.", "r²SCAN can choose the wrong magnetic order, or give one to a crystal that really has none."], "caution": "The crystal's structure or ground state is in some doubt; see the notes after the results.", "values": {"sites": {"Cs": {"Vzz_1e21_V_per_m2": -4.09, "asymmetry": 0.1, "isotope": "133Cs", "quadrupole_coupling_size_MHz": 0.339, "highest_NQR_line_MHz": 0.073}, "Re": {"Vzz_1e21_V_per_m2": 13.5, "asymmetry": 0.0, "Vzz_axis": "along c (towards a neighbouring F)", "isotope": "187Re", "quadrupole_coupling_size_MHz": 634, "highest_NQR_line_MHz": 190}, "F1": {"Vzz_1e21_V_per_m2": -0.62, "asymmetry": 0.0}, "F2": {"Vzz_1e21_V_per_m2": 17.2, "asymmetry": 0.0}, "F3": {"Vzz_1e21_V_per_m2": 13.8, "asymmetry": 0.22}, "F4": {"Vzz_1e21_V_per_m2": 12.7, "asymmetry": 0.31}}}, "structure": {"cell": {"a": 8.937, "c": 6.953}, "sites": [["Cs", "6c", 0.1584, 0.8416, 0], ["Re", "2b", "1/3", "2/3", 0.4933], ["F", "2a", 0, 0, 0.2539], ["F", "2b", "1/3", "2/3", 0.773], ["F", "6c", 0.2115, 0.7885, 0.5724], ["F", "6c", 0.4301, 0.5699, 0.3167]], "relaxed_in": "r²SCAN", "starting_structure": "a guess, made by putting other elements into another crystal's structure, and relaxing or resizing it with learned potentials"}, "ground_state": {"method": "r²SCAN", "program": "dft", "energy_above_hull_meV_per_atom": 0, "magnetic_order": "ferromagnetic", "kind_of_order_is_decided_in_this_method": false}, "notes_on_the_results": {"notes": ["By Löwdin's projections, Re's d orbitals hold 4.41 electrons, and dxy + dx²−y² − (dxz + dyz)/2 − dz² is +0.28, with z along the axis of Vzz. These counts move charge from anions to cations, so they compare only between sites with like neighbours, and to about 0.03 electron. A positive imbalance makes Vzz more positive, but uneven p orbitals, which aren't counted, often outweigh it.", "The remaining notes are on the crystal's structure and ground state.", "The magnetic order is undecided, since the lowest states are too close to rank with confidence.", "Without a U, the gap in r²SCAN of a compound with moments on an open d shell can be several times too narrow."]}, "run_times": {"this_property": ["r²SCAN single point with electric field gradients (24 atoms, 150 k-points, spin-polarised, 800 eV cutoff): 90 s on 16 vCPUs (AMD EPYC).", "r²SCAN single point (24 atoms, 150 k-points, spin-polarised): 49 s on 16 vCPUs (Intel Xeon).", "Together these used 37 vCPU-minutes."]}}